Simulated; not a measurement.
{"formula": "CuCrIrO6", "space_group": "Cc", "property": "orbital make-up of the electronic states", "method": {"name": "r²SCAN+U (U = 3 eV on Cu and 1 eV on Cr), with Löwdin's projections of the states", "program": "our DFT code", "known_error": "In our tests on eleven compounds of Cr to Ni, VASP's U, which acts on other orbitals than our DFT code's, gave the d states 1 to 9 points more of the valence edge, in one made the lowest empty state another band's, and moved the d states' centre up by up to 0.4 eV and the anion's p down by up to 0.6 in the five where those were compared, while another choice of orbitals often changes a share by 10 to 60% of itself."}, "notes": ["Our DFT code projects the states on free atoms' orbitals, made orthogonal by Löwdin's method, and our own script averages over energy, so counts and shares are approximate.", "A shell's centre is the mean energy of the middle 80% of its filled states, over all its element's atoms, and its marks are the means around their 10% and 90% points. Its count includes its share of the bonds, so a formally empty shell has one too.", "What a shell has below the lowest energy that is counted, as in the 2s bands of N, O and F, is left out, so its count can be short.", "Energies are from the valence-band top, and states are counted down to −12 eV. A shell may have gaps between its marks, so its centre is a mean and needn't be a level. Weight in a distant band can pull a mark far out, and the centre too.", "The U lowers the filled states of the shell that it acts on and raises the empty ones, so these figures depend on its size.", "The shares of the highest filled and the lowest empty state are means over any states that are degenerate with them. Those within 0.3 eV can differ, since a flatter band nearby can outweigh that state.", "The rest of the states lies in shells that aren't named, such as most elements' outer s, or in no orbital, as between the atoms. Most metals' empty p shells aren't projected on, so their neighbours' counts and shares take in part of that weight.", "These states are calculated without spin–orbit coupling, which would split Ir 5d.", "The remaining notes are on the crystal's structure and ground state.", "A non-collinear magnetic order, of which none was calculated, may be lower.", "The magnetic orders were compared without spin–orbit coupling, which is strong on Ir, and can change which is lowest.", "r²SCAN+U can choose the wrong magnetic order, or give one to a crystal that really has none.", "Where Cu is beyond divalent, the gap and the moments can be false: r²SCAN with a U gave both to LaCuO₃, whose films are paramagnetic metals (Wang et al., arXiv:2504.07369, 2025).", "With a U, an order of the d orbitals can distort a crystal far more than it really does."], "caution": "The crystal's structure or ground state is in some doubt; see the notes after the results.", "structure": {"cell": {"a": 5.152, "b": 8.352, "c": 8.811, "beta": 95.19}, "sites": [["Cu", "4a", 0, 0.0005, 0], ["Cr", "4a", 0.0001, 0.328, 0.7535], ["Ir", "4a", 0.4971, 0.1714, 0.7458], ["O", "4a", 0.1233, 0.4997, 0.1332], ["O", "4a", 0.1576, 0.1809, 0.6288], ["O", "4a", 0.1634, 0.1698, 0.1296], ["O", "4a", 0.3383, 0.3315, 0.867], ["O", "4a", 0.345, 0.3216, 0.3658], ["O", "4a", 0.3783, 0.0009, 0.8633]], "relaxed_in": "r²SCAN+U (U = 3 eV on Cu and 1 eV on Cr)", "starting_structure": "a calculated one from the Alexandria database"}, "values": {"filled_shells": {"Cu 3d": {"electrons_per_atom": 9.2, "centre_eV": -3.83, "lower_mark_eV": -6.0, "upper_mark_eV": -1.9}, "Cr 3d": {"electrons_per_atom": 3.9, "centre_eV": -3.49, "lower_mark_eV": -6.6, "upper_mark_eV": -0.7}, "Ir 5d": {"electrons_per_atom": 6.2, "centre_eV": -4.83, "lower_mark_eV": -7.3, "upper_mark_eV": -0.6}, "O 2p": {"electrons_per_atom": 4.8, "centre_eV": -3.82, "lower_mark_eV": -6.9, "upper_mark_eV": -1.1}}, "shares_within_0.3_eV_of_the_valence_band_top_percent": {"O 2p": 59, "Ir 5d": 25, "Cr 3d": 10, "Cu 3d": 4, "the rest": 2}, "shares_within_0.3_eV_of_the_conduction_band_bottom_percent": {"O 2p": 46, "Cr 3d": 35, "Ir 5d": 14, "Cu 3d": 2, "the rest": 3}, "shares_of_the_highest_filled_state_percent": {"O 2p": 65, "Ir 5d": 23, "Cr 3d": 8, "Cu 3d": 2, "the rest": 2}, "shares_of_the_lowest_empty_state_percent": {"O 2p": 50, "Cr 3d": 30, "Ir 5d": 15, "Cu 3d": 2, "the rest": 3}}, "ground_state": {"method": "r²SCAN+U", "program": "our DFT code", "energy_above_hull_meV_per_atom": 131, "magnetic_order": "antiferromagnetic"}, "notes_on_the_results": {"notes": ["The remaining notes are on the crystal's structure and ground state.", "The crystal's structure is within 0.1 Å of space group C2/c.", "The crystal's relaxation began in space group P-31c with 18 atoms in the primitive cell, and didn't keep that symmetry.", "The electrons with a U may settle in several states, and this is the lowest that a search found in this cell.", "The crystal has moments on Ir, which has no U, and in our tests on such compounds so narrow a gap in r²SCAN+U was typically a seventh of HSE06's."]}, "run_times": {"this_property": ["Our DFT code, r²SCAN+U single point with density of states (18 atoms, 196 k-points, 1,183-point k-mesh for the density of states, spin-polarised): 7.9 min on 16 vCPUs (AMD EPYC)."]}}